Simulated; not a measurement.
{"step": "(CH3)3CNH2* → CH3C(CH2)(CH3)NH2* + H*", "covered_by": "F*, 12 in the cell, or 10.7 a nm²", "face": "Mo(110)", "about": "Part of a network of reactions for the thermal atomic layer deposition of Mo on itself. The slab was cut from the crystal at rev-vdW-DF2's lattice (a = 3.149 Å), and is 6.7 Å thick, with its lowest 50% of atoms held. In rev-vdW-DF2's tests of this slab with Cl, CO and an adatom, a finer k-mesh than the energies' moved an energy of adsorption by up to 0.03 eV (1.5%), a wider cell (where the site was the same) by 0.02 eV (0.8%), and more held layers by 0.02 eV (0.9%), where the percentages are of those energies' mean size. ", "method": "Plane-wave PAW DFT in our DFT code. rev-vdW-DF2 made the structures and vibrations, from starts that learned potentials proposed, and r²SCAN+rVV10, optB88-vdW and RPBE are single points on those structures. optB88-vdW is close kin to rev-vdW-DF2, so their agreement shows little. RPBE has no dispersion, so it binds large fragments too weakly, to the slab and to each other. A star marks what is adsorbed. Energies are electronic, with no zero-point energy unless they say so. PET-MAD ran with D3 dispersion. The slab is Mo64, with its lowest 32 atoms held, in a cell of 1.12 nm² by 25 Å, with a dipole correction. Its k-mesh is 2×2 shifted for structures and 3×3 for energies, which are extrapolated from a Gaussian smearing of 0.2 eV. Each energy had a search for lower electronic states. rev-vdW-DF2's also tested for a magnet, and the other methods have spin only where it found one. In a bond or a structure the slab's atoms are marked (s) and the layer's (l), and z is from the slab's highest atom under the layer alone. Atoms count as bonded within 1.22 times the sum of their covalent radii plus 0.1 Å, and hollows of different stacking aren't told apart. Wavenumbers are with the slab held still, so by the reduced mass the stretch of a bond to one of its atoms is too low, by up to about half where that atom is much the lighter. The layer is held still too, so the stretch of a heavy atom's bond to one of its light atoms can be several times too low. The layer's copies are spectators, and whatever the equation names is added to them. Every structure has that same count, which stay whole on the slab but are arranged anew, and its energy is taken against the layer alone, as its own search arranged it, which needn't be the lowest way. What is added can squeeze the spectators into the rest of a small cell, which can cost more than on a wide face at this coverage. Only a metal atom that is added, bare or in a complex, may bond to spectators, and not if one of its ligands is their like. Any other bond to one counts as another species, and so as another step. Whether such a layer would form, or last at a process's temperature, isn't tested here. Each reactant and product is at its lowest found, in a cell of its own with the whole layer.", "the_layer_alone_in_rev-vdW-DF2": {"copies_by_their_bonds": {"F to 3 Mo": 8, "F to 2 Mo": 4}}, "search": "The learned potential PET-MAD began 18 scans and 40 guesses with the bonds half made, tried tops in 64 further arrangements of the spectators, and refined the lowest. DFT tried 3 of its lowest paths, and a lower one may exist. Moves between sites, of the spectators too, are taken to be faster than the step.", "known_errors": ["Against 15 barriers of small molecules on Ru, Rh, Ir and NiAl, derived from measurements (three are those of functionals that match molecular beams, one of them RPBE), the mean absolute error was 0.41 eV (46% of the mean size) in rev-vdW-DF2, 0.50 (55%) in r²SCAN+rVV10, 0.35 (39%) in optB88-vdW and 0.16 (18%) in RPBE. On average rev-vdW-DF2 put the 7 from the gas 0.56 eV (77%) too low, the 5 splittings on the surface 0.29 eV (31%) too low and the 3 recombinations 0.28 eV (22%) too high. In rev-vdW-DF2, 29 differences between them of over 0.2 eV (0.87 on average) were 58% off, and 86% had the right sign. So rev-vdW-DF2 missed our pass mark (0.2 eV and 25%, with differences under 50% off and 85% right in sign). RPBE met it. Trends between faces are barely tested. No measured case had a halogen, a precursor or a large ligand, or was on Mo or a silicide.", "That check is of clean faces. Among spectators only two values were checked, water's binding among O on Ru and CO's barrier to burning among O on Rh (with 0.44 of a layer, against the measured 0.5), and the mean absolute error was 0.18 eV (20% of the mean size) in rev-vdW-DF2, 0.33 (37%) in r²SCAN+rVV10, 0.18 (21%) in optB88-vdW and 0.27 (30%) in RPBE. These are too few for a pass.", "A lower arrangement may exist. A fragment that is no step's reactant has seldom had such a start.", "Of 161 random states and tops on covered faces, a search twice as long from another seed found one lower by over 0.1 eV for 29 (18%), by 1.12 eV at most, and only a higher one for 25. It found one for 1 of the 2 that had none.", "In 14 random cases with no spin in the narrower cells, VASP's r²SCAN+rVV10 gave the saddles' heights over their two ends within 0.008 eV of this program's on average (1.0% of their mean size), and 0.04 eV at worst."], "outcome": "The top is a saddle that was converged on DFT's forces, with a negative curvature along its mode. DFT relaxations from its two sides gave the structures before and after it. Those could stop at 0.05 eV/Å, so either may be a shelf and no true minimum.", "top_above_the_reactants_eV": {"covered": {"rev-vdW-DF2": 0.9, "r²SCAN+rVV10": 0.79, "optB88-vdW": 1.08, "RPBE": 1.46, "range": "0.67 eV, 63% of their mean size (0.29 eV without RPBE)"}, "clean": {"rev-vdW-DF2": 0.64, "r²SCAN+rVV10": 0.66, "optB88-vdW": 0.72, "RPBE": 0.87}}, "top_above_the_free_molecule_eV": {"covered": {"rev-vdW-DF2": -0.66, "r²SCAN+rVV10": -0.8, "optB88-vdW": -0.61, "signs": "differ, but only by RPBE's"}, "clean": {"rev-vdW-DF2": -0.7, "r²SCAN+rVV10": -0.83, "optB88-vdW": -0.68, "RPBE": 0.5}}, "rise_of_the_top_from_the_clean_face_eV": {"rev-vdW-DF2": 0.05, "r²SCAN+rVV10": 0.03, "optB88-vdW": 0.07, "signs": "too near zero to tell"}, "rates": {"about": "By transition-state theory, at kT/h over the highest in free energy of the top and the two sides, with no tunnelling, diffusion or count of equivalent paths. Where two fragments meet, a constant is per site, and is to be multiplied by both coverages. The adsorbate's atoms vibrate harmonically on a rigid slab, with imaginary modes and those under 50 cm⁻¹ raised to that, which understates the entropy of what is loosely bound. They leave out the layer's own vibrations and the entropy of its arrangements. The products apart have no energy here, so no rise to them is counted.", "°C": [200, 300, 400], "forward": {"rev-vdW-DF2_zero_point_change_to_the_top_eV": -0.18, "rev-vdW-DF2_prefactor_over_the_top_at_300_°C_per_s": "7.1e+11", "log10_rate_constant_per_s": {"rev-vdW-DF2": [4.1, 5.5, 6.4], "r²SCAN+rVV10": [5.3, 6.5, 7.3], "optB88-vdW": [2.2, 3.9, 5.1], "RPBE": [-1.8, 0.6, 2.3], "range": [7.1, 5.9, 5.0], "range_without_RPBE": [3.1, 2.6, 2.2]}}, "from_the_gas": {"about": "Of an ideal gas that is trapped at every collision, and then either leaves or takes this step, on 15 sites a nm². It assumes a free way to where the path begins, which may be a ready hole in the layer, so the real chance may be orders of magnitude lower.", "collisions_per_site_and_s_at_10_Pa": [9400.0, 8600.0, 7900.0], "log10_chance_per_collision_if_the_way_in_is_free": {"rev-vdW-DF2": [0.0, 0.0, -0.3], "r²SCAN+rVV10": [0.0, 0.0, 0.0], "optB88-vdW": [0.0, -0.1, -0.5], "RPBE": [-14.1, -12.5, -11.4], "range": [14.1, 12.5, 11.4], "range_without_RPBE": [0.0, 0.1, 0.5]}}}, "in_rev-vdW-DF2": {"apart": {"(CH3)3CNH2*": "N to 1 Mo", "H*": "H to 3 Mo"}, "along_the_path": {"before": {"eV_against_the_top_on_the_structures_mesh": -0.66, "parting_C1–H2_Å": 1.11, "bonded": "N to 1 Mo"}, "top": {"eV_against_the_top_on_the_structures_mesh": 0.0, "parting_C1–H2_Å": 1.54, "bonded": "C to 1 Mo; H to 2 Mo; N to 1 Mo"}, "after": {"eV_against_the_top_on_the_structures_mesh": -0.69, "parting_C1–H2_Å": 2.73, "bonded": "C to 2 Mo; H to 3 Mo; N to 1 Mo"}}, "at_the_top": {"bonds_to_the_slab_Å": {"C1–Mo(s)": [2.42], "H2–Mo(s)": [1.83, 2.15], "N14–Mo(s)": [2.27]}, "own_bonds_Å": {"C1–C5": 1.52, "C5–C6": 1.52, "C5–C10": 1.54, "C5–N14": 1.51}, "bader_charge_e": -0.14, "bader_charges_e": {"C1": -0.23, "C5": 0.32, "C6": 0.02, "C10": 0.01, "N14": -1.04}, "work_function_eV": {"the_layer_alone": 5.59, "with_it": 4.6}, "wavenumbers_cm-1": "1039i 84 105 127 160 212 222 237 271 374 377 428 467 525 630 637 732 757 857 899 930 972 1026 1071 1103 1126 1167 1227 1306 1341 1361 1373 1386 1424 1443 1448 1565 1634 2772 2937 2946 2974 2999 3008 3021 3039 3271 3338", "to_the_nearest_spectators_Å": ["H15–F(l) 1.95", "H16–F(l) 2.02", "H4–F(l) 2.27"], "structure_Å": "C1 0.00 0.00 2.34; H2 -1.01 -0.32 1.22; H3 -0.75 0.61 2.87; H4 0.95 0.56 2.38; C5 0.16 -1.37 2.98; C6 -1.13 -2.17 3.01; H7 -1.03 -3.09 3.61; H8 -1.41 -2.54 2.00; H9 -1.97 -1.58 3.40; C10 0.68 -1.19 4.42; H11 -0.05 -0.65 5.03; H12 0.87 -2.17 4.89; H13 1.62 -0.62 4.42; N14 1.18 -2.14 2.19; H15 2.12 -1.76 2.42; H16 1.17 -3.13 2.50; Mo(s) 0.12 0.35 -0.05; Mo(s) -2.53 0.35 -0.16; Mo(s) 1.11 -2.16 -0.08; F(l) 3.53 -0.67 1.63; F(l) 0.56 -4.85 1.64; F(l) 0.66 2.69 1.63"}}, "doubts": ["The barrier to getting through the layer from the gas has no estimate here, and may be what limits this step."], "run_times": ["a search for a fragment's layers with the learned potential PET-MAD (90 atoms): 5,253 s on 16 vCPUs (AMD EPYC).", "anneals by molecular dynamics, and relaxations with a learned potential, and not DFT (76 atoms): 202 s on one shared H100.", "relaxations with a learned potential, and not DFT (76 atoms): 2 s on one shared H100.", "rev-vdW-DF2 relaxation of a slab in our DFT code, 5 runs (76 atoms): 44 to 79 s each on 16 vCPUs (AMD EPYC).", "rev-vdW-DF2 single point on a slab in our DFT code, with a search for lower electronic states, 4 runs (76 to 92 atoms): 30 to 483 s each on 16 vCPUs (AMD EPYC, Intel Xeon).", "a search for a fragment's poses with the learned potential PET-MAD (80 atoms): 191 s on 16 vCPUs (AMD EPYC).", "a search for a step's saddles with the learned potential PET-MAD, 2 runs (80 to 92 atoms): 791 to 2,262 s each on 16 vCPUs (AMD EPYC, Intel Xeon).", "a search for a fragment's poses among spectators with the learned potential PET-MAD (92 atoms): 621 s on 16 vCPUs (Intel Xeon).", "rev-vdW-DF2 search for a saddle and its ends in our DFT code, with the learned potential PET-MAD choosing the steps (92 atoms): 2,793 s on 16 vCPUs (Intel Xeon).", "r²SCAN+rVV10 single point on a slab in our DFT code, with a search for lower electronic states, 2 runs (76 to 92 atoms): 131 to 600 s each on 16 vCPUs (AMD EPYC, Intel Xeon).", "optB88-vdW single point on a slab in our DFT code, with a search for lower electronic states, 2 runs (76 to 92 atoms): 52 to 129 s each on 16 vCPUs (AMD EPYC, Intel Xeon).", "RPBE single point on a slab in our DFT code, with a search for lower electronic states, 2 runs (76 to 92 atoms): 64 to 139 s each on 16 vCPUs (AMD EPYC, Intel Xeon).", "rev-vdW-DF2 force constants of an adsorbate by finite differences in our DFT code, 3 runs (92 atoms): 473 to 1,146 s each on 16 vCPUs (AMD EPYC, Intel Xeon)."]}